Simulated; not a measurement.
{"title": "SiHCl₃(g) → SiCl₃* + H*, at the two atoms of the upper terrace's last dimer (bare Si and bare Si) on Si(001)-2×1 with rebonded SB steps", "sort": "dissociative adsorption", "process": "epitaxy on Si from the vapour, or its doping, pretreatment or contamination", "equation": "SiHCl₃(g) → SiCl₃* + H*", "surface": "Si(001)-2×1 with rebonded SB steps: a strip of the top layer, three dimers long, that repeats every eight surface spacings. The steps cross its dimer rows, and the lower terrace's first atoms are bonded to their edges. It is clean. The site is the two atoms of the upper terrace's last dimer (Si and Si), which are bare. In the equation, * marks a group on the surface.", "molecules": ["trichlorosilane"], "series": [{"series": "dissociative adsorption, as the reaction changes (crystal: Si; face: (001)-2×1 with rebonded SB steps; cover of the other sites: none; at the two atoms of the upper terrace's last dimer (bare Si and bare Si))", "what_changes": "the reaction", "here": "SiHCl₃(g) → SiCl₃* + H*"}, {"series": "dissociative adsorption, as the site changes (reaction: SiHCl₃(g) → SiCl₃* + H*; crystal: Si; face: (001)-2×1 with rebonded SB steps; cover of the other sites: none)", "what_changes": "the site", "here": "at the two atoms of the upper terrace's last dimer (bare Si and bare Si)"}, {"series": "dissociative adsorption, as the cover of the other sites changes (reaction: SiHCl₃(g) → SiCl₃* + H*; crystal: Si; face: (001)-2×1 with rebonded SB steps; at the two atoms of the upper terrace's last dimer (bare Si and bare Si))", "what_changes": "the cover of the other sites", "here": "none"}], "method": {"slab": "The slab has 7 atomic layers, and was built at the bulk's r²SCAN+rVV10 lattice constants. Its lowest two layers are held, as is the underside's ending of H. The top's reconstruction and cover were chosen, and weren't tested against others. For this record DFT relaxed all but the 128 held atoms of the slab's 268 (Si₂₀₄H₆₄), in a periodic cell of 15.37 by 30.75 Å at 90° (4.73 nm²) that is 27.5 Å high.", "dft": "Plane-wave PAW DFT in our DFT code, with a cutoff of 510 eV (around which the plane waves fade out), the single k-point (0.25, 0.25), Gaussian smearing of 0.02 eV and a dipole correction. Each gas is one molecule in a box, at the same cutoff. Structures were converged on r²SCAN+rVV10's own forces, to 0.03 eV/Å unless a doubt says otherwise, by our optimiser, in which a learned potential only chooses the next point. Each energy is then a single point with a search for lower electronic states, magnetic ones included. The values in HSE06-D3(BJ), rev-vdW-DF2 and RPBE are such single points on r²SCAN+rVV10's structures, and not those methods' own minima or saddles. RPBE has no dispersion term, so can put a state that dispersion binds, as it does a large adsorbed molecule, far too high.", "search": "Paths were searched with the potential PET-MAD (PET-MAD-S 1.6, learned from r²SCAN without spin), with D3(BJ) added. From 2 choices of reacting atoms it relaxed 192 poses with the bonds half made, tried to climb from 7 of them to saddles, and drove the bonds from 20 other starts, and found 19 paths, repeats included. Some of those tries were on this slab with its other bare atoms of group IV capped by H, since the potential can let them catch the fragments. A saddle from there was only a first guess on the bare slab. 2 of the lowest paths were then tried in DFT. The record gives one that runs downhill from the gas if there is one, and otherwise the lowest, preferring those without side reactions. Each saddle has a negative curvature in DFT, and was followed down on both sides. A lower path, or another reaction altogether, may exist. Any barrier between the gas and the path's start wasn't searched for in DFT.", "zero_point_terms": "They are harmonic, from the vibrations of 12 atoms at and around the reacting bonds, with all the others held. Each is for r²SCAN+rVV10's own states, and needn't suit a method whose value is between others.", "warnings": "The optimiser's points go through the program's interface for dynamics, which can warn of a trajectory's energy whenever the search jumps to an unrelated structure. A real change of electronic state at a given structure shows against its single point, and is then listed as a doubt."}, "known_errors": ["This sort of step missed our check against measurements. Against 3 measured activation energies of hydrides' and HCl's sticking on Si(001) and Ge(001), with zero-point terms added and the lowest of our mechanisms for each, r²SCAN+rVV10 was off by 0.33 eV on average (98% of their mean size), and too low in each. On the same structures the error was 0.26 eV (77%) in HSE06-D3(BJ), 0.21 eV (62%) in rev-vdW-DF2, 0.19 eV (57%) in RPBE. An apparent activation energy of sticking is only a rough measure of the saddle's energy from the gas.", "In 94 random steps of this kind, a second search with two to four times the tries found a path more than 0.1 eV lower, or one with no barrier, in 6, where barriers averaged 1.0 eV. Six slower ones hadn't ended, and neither search can find a mechanism that wasn't among its routes.", "On our structures, mostly of non-metals, VASP's single points repeated 133 of r²SCAN+rVV10's barriers to 0.008 eV on average (1% of their mean size), and 159 reaction energies to 0.012 eV (1%). A finer k-mesh moved such values by under 0.01 eV on average (under 1%), and by 0.17 eV at most.", "Energies are electronic ones, extrapolated to no smearing, with no zero-point, thermal or entropy terms and no spin–orbit coupling. They hold for this slab and coverage, and the slab's size wasn't varied for this case."], "doubts": ["Some of these results are doubtful; see the notes after them."], "reacting_bonds": {"site_and_mechanism": "SiCl₃ goes to a surface Si atom and H to the other", "bonds_to_form": ["Si269–Si3", "H273–Si4"], "bonds_to_break": ["Si269–H273"]}, "outcome": "One saddle was found on the path.", "values": [{"quantity": "barrier", "definition": "The energy of the saddle less that of the adsorbed complex. The path itself starts 0.21 eV above the latter, and no barrier between those two was calculated.", "eV": {"r²SCAN+rVV10": 0.47, "HSE06-D3(BJ)": 0.45, "rev-vdW-DF2": 0.49, "RPBE": 0.37}, "agreement": "The slab's 3 methods with dispersion span 0.04 eV, or 9% of r²SCAN+rVV10's value.", "zero_point_term_to_add_eV": {"r²SCAN+rVV10": -0.03}}, {"quantity": "saddle's energy from the gas", "definition": "The energy of the saddle less that of the reactants apart. It's negative where the saddle lies below the gas's level.", "eV": {"r²SCAN+rVV10": 0.03, "HSE06-D3(BJ)": -0.17, "rev-vdW-DF2": 0.04, "RPBE": 0.55}, "agreement": "The slab's 3 methods with dispersion disagree on the sign, and span 0.21 eV.", "zero_point_term_to_add_eV": {"r²SCAN+rVV10": -0.02}}, {"quantity": "reverse barrier", "definition": "The energy of the saddle less that of the path's end.", "eV": {"r²SCAN+rVV10": 2.36, "HSE06-D3(BJ)": 2.35, "rev-vdW-DF2": 2.2, "RPBE": 2.12}, "agreement": "The slab's 3 methods with dispersion span 0.16 eV, or 7% of r²SCAN+rVV10's value.", "zero_point_term_to_add_eV": {"r²SCAN+rVV10": -0.04}}, {"quantity": "largest rise", "definition": "Each method's own largest rise from one state to a later one, between the reactants and the products, among the states that it calculated. In r²SCAN+rVV10 it's from the adsorbed complex to the saddle.", "eV": {"r²SCAN+rVV10": 0.47, "HSE06-D3(BJ)": 0.45, "rev-vdW-DF2": 0.49, "RPBE": 0.55}, "agreement": "The slab's 3 methods with dispersion span 0.04 eV, or 9% of r²SCAN+rVV10's value.", "zero_point_term_to_add_eV": {"r²SCAN+rVV10": -0.03}}, {"quantity": "adsorption energy", "definition": "The energy of the adsorbed complex less that of the reactants apart. It's negative where the gas binds, before it reacts. Only places near the reacting sites were searched.", "eV": {"r²SCAN+rVV10": -0.45, "HSE06-D3(BJ)": -0.62, "rev-vdW-DF2": -0.45, "RPBE": 0.18}, "agreement": "The slab's 3 methods with dispersion agree on the sign, and span 0.17 eV, or 38% of r²SCAN+rVV10's value. RPBE, without dispersion, has the opposite sign to r²SCAN+rVV10.", "zero_point_term_to_add_eV": {"r²SCAN+rVV10": 0.01}}, {"quantity": "reaction energy", "definition": "The energy of the path's end less that of the reactants apart. It's negative where the step releases energy. The product is the minimum in which this path ends, and may not be the lowest.", "eV": {"r²SCAN+rVV10": -2.33, "HSE06-D3(BJ)": -2.53, "rev-vdW-DF2": -2.16, "RPBE": -1.56}, "agreement": "The slab's 3 methods with dispersion agree on the sign, and span 0.37 eV, or 16% of r²SCAN+rVV10's value. RPBE, without dispersion, has the same sign as r²SCAN+rVV10.", "zero_point_term_to_add_eV": {"r²SCAN+rVV10": 0.02}}], "rate_constants": {"about": "log₁₀ of rates in s⁻¹ over one saddle at one site, by harmonic transition-state theory. Each takes its method's energies, and r²SCAN+rVV10's quantum vibrations of the atoms that the zero-point terms cover, with those under 50 cm⁻¹ raised to that. The spread is that of the methods with dispersion. It isn't the whole error, since tunnelling, other paths, anharmonic motion and the other atoms' entropy are left out. None is given where a barrier is too low for the theory, or from a molecule that the method binds by under 3kT. They haven't been checked against measurements, and aren't rates of growth or etching.", "tables": [{"of": "From the gas over the saddle. It's for a free site and an ideal gas at 1 Torr, and holds while adsorbed molecules mostly desorb again. None is given where they would mostly fill the site.", "rates": [{"celsius": 400, "log10_per_second": {"r²SCAN+rVV10": 0.6, "HSE06-D3(BJ)": 2.1, "rev-vdW-DF2": 0.5, "RPBE": -3.3}, "spread_in_decades": 1.6}, {"celsius": 600, "log10_per_second": {"r²SCAN+rVV10": 0.8, "HSE06-D3(BJ)": 2.0, "rev-vdW-DF2": 0.7, "RPBE": -2.2}, "spread_in_decades": 1.3}, {"celsius": 800, "log10_per_second": {"r²SCAN+rVV10": 1.0, "HSE06-D3(BJ)": 1.9, "rev-vdW-DF2": 0.9, "RPBE": -1.5}, "spread_in_decades": 1.0}, {"celsius": 1000, "log10_per_second": {"r²SCAN+rVV10": 1.1, "HSE06-D3(BJ)": 1.9, "rev-vdW-DF2": 1.1, "RPBE": -0.9}, "spread_in_decades": 0.8}]}, {"of": "From the adsorbed complex over the saddle. The molecule can desorb instead, so this doesn't rank gases by how readily they react.", "rates": [{"celsius": 400, "log10_per_second": {"r²SCAN+rVV10": 8.6, "HSE06-D3(BJ)": 8.8, "rev-vdW-DF2": 8.5, "RPBE": null}, "spread_in_decades": 0.3}, {"celsius": 600, "log10_per_second": {"r²SCAN+rVV10": 9.4, "HSE06-D3(BJ)": 9.5, "rev-vdW-DF2": 9.3, "RPBE": null}, "spread_in_decades": 0.2}, {"celsius": 800, "log10_per_second": {"r²SCAN+rVV10": 9.9, "HSE06-D3(BJ)": 10.0, "rev-vdW-DF2": 9.8, "RPBE": null}, "spread_in_decades": 0.2}, {"celsius": 1000, "log10_per_second": {"r²SCAN+rVV10": 10.2, "HSE06-D3(BJ)": 10.3, "rev-vdW-DF2": 10.1, "RPBE": null}, "spread_in_decades": 0.2}]}, {"of": "Backwards from the path's end over the saddle.", "rates": [{"celsius": 400, "log10_per_second": {"r²SCAN+rVV10": -4.4, "HSE06-D3(BJ)": -4.3, "rev-vdW-DF2": -3.2, "RPBE": -2.6}, "spread_in_decades": 1.2}, {"celsius": 600, "log10_per_second": {"r²SCAN+rVV10": -0.4, "HSE06-D3(BJ)": -0.3, "rev-vdW-DF2": 0.6, "RPBE": 1.0}, "spread_in_decades": 1.0}, {"celsius": 800, "log10_per_second": {"r²SCAN+rVV10": 2.2, "HSE06-D3(BJ)": 2.2, "rev-vdW-DF2": 2.9, "RPBE": 3.3}, "spread_in_decades": 0.7}, {"celsius": 1000, "log10_per_second": {"r²SCAN+rVV10": 3.9, "HSE06-D3(BJ)": 3.9, "rev-vdW-DF2": 4.5, "RPBE": 4.9}, "spread_in_decades": 0.6}]}]}, "notes": ["HSE06-D3(BJ)'s values are less sure, since the program warned of the surface before the step, the saddle, the path's end and the adsorbed complex (dispersion reference change)."], "states": {"about": "All of these are r²SCAN+rVV10's, unless a key names another method. An atom's number is its place in the cell, and a bonded neighbour is any atom within about 1.3 times the sum of the covalent radii, which at a saddle can be a mere contact. Energies count from the surface before the step, with any arriving gas far away. An imaginary wavenumber is from DFT's curvature along a direction that the optimiser's model gave, so its size is a lower limit. Stiff vibrations are the harmonic ones above 1300 cm⁻¹, of the atoms around the reacting bonds alone. Bader's charges are left out where their basins were doubtful, and on a slab with covalent bonds between like atoms, where their signs can mislead. Löwdin's are on another scale, and are too positive by the electrons that their orbitals miss, as their mean shows. A slab's gap and edges are those of the whole thin slab at its k-points, surface states and underside included, so they aren't the material's own. Those points omit Γ, so they can overstate even the slab's gap, and serve only to compare states. Where a molecule has no bound empty level, its LUMO is a state of its box. The dipole is the whole cell's, and is positive where its positive end is on top.", "in_order": [{"state": "the surface before the step", "is": "a minimum", "bonded_neighbours_Å": {"Si3": "Si4 2.31, Si27 2.44, Si31 2.46", "Si4": "Si3 2.31, Si28 2.35, Si32 2.43, Si59 2.86"}, "loewdin_charges_e": {"Si3": -0.09, "Si4": 0.18, "mean of all atoms": 0.04}, "gap_eV": {"r²SCAN+rVV10": 0.39, "HSE06-D3(BJ)": 0.65}, "band_edges_from_the_vacuum_eV": {"r²SCAN+rVV10": {"highest_filled": -5.05, "lowest_empty": -4.66}, "HSE06-D3(BJ)": {"highest_filled": -5.15, "lowest_empty": -4.49}}, "dipole_e_Å": -0.39}, {"state": "the arriving gas", "is": "a molecule of SiHCl₃", "lengths_Å": {"Si269–H273": 1.47}, "stiff_vibrations_per_cm": [2303], "bonded_neighbours_Å": {"Si269": "H273 1.47, Cl272 2.03, Cl270 2.03, Cl271 2.03", "H273": "Si269 1.47"}, "loewdin_charges_e": {"Si269": 1.09, "H273": -0.08, "mean of all atoms": 0.07}, "homo_lumo_gap_eV": {"r²SCAN+rVV10": 7.45, "HSE06-D3(BJ)": 8.21}}, {"state": "the adsorbed complex", "is": "a minimum off the path, the lowest that was found with the gas whole, which may lie at another site", "energy_eV": -0.45, "lengths_Å": {"Si269–H273": 1.47, "Cl272–Si23": 2.68, "Si269–Si23": 3.69}, "stiff_vibrations_per_cm": [2293], "bonded_neighbours_Å": {"Si23": "Si54 2.36, Si55 2.37, Si27 2.50, Cl272 2.68", "Si269": "H273 1.47, Cl271 2.02, Cl270 2.02, Cl272 2.09", "Cl272": "Si269 2.09, Si23 2.68", "H273": "Si269 1.47"}, "loewdin_charges_e": {"Si23": 0.23, "Si269": 1.06, "Cl272": -0.12, "H273": -0.08, "mean of all atoms": 0.04}, "gap_eV": {"r²SCAN+rVV10": 0.39, "HSE06-D3(BJ)": 0.67}, "dipole_e_Å": -0.13, "other_bonds_since_the_reactants": "Si23–Cl272 formed"}, {"state": "the path's start", "is": "a minimum", "energy_eV": -0.24, "lengths_Å": {"Si269–Si3": 4.34, "H273–Si4": 2.34, "Si269–H273": 1.48}}, {"state": "the saddle", "is": "a saddle", "energy_eV": 0.03, "lengths_Å": {"Si269–Si3": 3.05, "H273–Si4": 1.71, "Si269–H273": 1.58}, "angles_deg": {"H273–Si269–Si3": 75, "Si269–H273–Si4": 125}, "imaginary_wavenumber_per_cm": 125, "stiff_vibrations_per_cm": [1612], "bonded_neighbours_Å": {"Si3": "Si4 2.37, Si27 2.45, Si31 2.47", "Si4": "H273 1.71, Si3 2.37, Si28 2.39, Si32 2.46, Si269 2.92", "Si269": "H273 1.58, Cl271 2.03, Cl270 2.03, Cl272 2.06, Si4 2.92", "H273": "Si269 1.58, Si4 1.71"}, "loewdin_charges_e": {"Si3": -0.16, "Si4": 0.23, "Si269": 1.06, "H273": -0.08, "mean of all atoms": 0.04}, "gap_eV": {"r²SCAN+rVV10": 0.4, "HSE06-D3(BJ)": 0.67}, "dipole_e_Å": -0.39}, {"state": "the path's end", "is": "a minimum", "energy_eV": -2.33, "lengths_Å": {"Si269–Si3": 2.32, "H273–Si4": 1.49, "Si269–H273": 3.79}, "stiff_vibrations_per_cm": [2162], "bonded_neighbours_Å": {"Si3": "Si269 2.32, Si4 2.41, Si27 2.42, Si31 2.46", "Si4": "H273 1.49, Si3 2.41, Si28 2.42, Si32 2.45", "Si269": "Cl270 2.04, Cl272 2.04, Cl271 2.06, Si3 2.32", "H273": "Si4 1.49"}, "loewdin_charges_e": {"Si3": -0.01, "Si4": 0.17, "Si269": 0.93, "H273": -0.03, "mean of all atoms": 0.04}, "gap_eV": {"r²SCAN+rVV10": 0.39, "HSE06-D3(BJ)": 0.66}, "dipole_e_Å": -0.52}]}, "structures": {"about": "Positions in Å of the reacting groups and the atoms that hold them, with the vacuum along +z. The slab is periodic in its plane, so two bonded atoms may be printed a cell apart. The minima and saddles are r²SCAN+rVV10's.", "the path's start": "Si3 8.33 15.01 15.07; Si4 10.56 14.94 14.41; Si27 7.73 13.17 13.57; Si28 11.49 12.93 13.60; Si31 7.80 17.08 13.84; Si32 11.43 17.13 13.78; Si59 9.61 13.39 12.19; Si269 11.62 15.38 17.87; Cl270 10.75 13.76 18.71; Cl271 10.48 17.03 18.13; Cl272 13.47 15.68 18.64; H273 11.76 15.13 16.41", "the saddle": "Si3 8.31 15.00 15.08; Si4 10.62 14.95 14.53; Si27 7.73 13.16 13.56; Si28 11.46 12.94 13.58; Si31 7.79 17.07 13.84; Si32 11.43 17.15 13.79; Si59 9.60 13.38 12.17; Si269 10.25 14.94 17.43; Cl270 9.44 13.11 17.77; Cl271 9.26 16.61 18.02; Cl272 11.94 14.95 18.62; H273 11.17 15.06 16.15", "the path's end": "Si3 8.42 15.03 14.87; Si4 10.83 14.97 14.91; Si27 7.74 13.14 13.51; Si28 11.45 13.04 13.59; Si31 7.80 17.15 13.80; Si32 11.42 17.08 13.82; Si59 9.63 13.38 12.15; Si269 7.55 15.09 17.02; Cl270 7.67 13.29 17.97; Cl271 5.56 15.62 16.94; Cl272 8.50 16.50 18.16; H273 11.28 15.01 16.33"}, "notes_on_the_results": {"doubts": ["Each slab's structure was made without spin, and wasn't made again where a single point found a lower state, to keep the steps buckled. "]}, "run_times": ["relaxations with the learned potential PET-MAD and D3(BJ) (268 atoms): 100 s on 8 vCPUs (AMD EPYC).", "r²SCAN+rVV10 relaxation in our DFT code, with the learned potential PET-MAD choosing the steps, 6 runs (268 to 273 atoms): 184 to 2,056 s each on 16 vCPUs (AMD EPYC, Intel Xeon).", "a run of our DFT code that needed more memory, 11 runs (268 to 273 atoms): 148 to 751 s each on 16 vCPUs (AMD EPYC, Intel Xeon).", "r²SCAN+rVV10 single point in our DFT code, with a search for lower electronic states, 9 runs (268 to 273 atoms): 378 to 2,468 s each on 32 vCPUs (AMD EPYC, AMD EPYC 9755).", "search for the step's paths with the learned potential PET-MAD and D3(BJ), 2 runs (273 to 299 atoms): 3,317 to 5,882 s each on 16 vCPUs (AMD EPYC, Intel Xeon).", "r²SCAN+rVV10 relaxation of a molecule in our DFT code, with the learned potential PET-MAD choosing the steps (5 atoms): 15 s on 8 vCPUs (AMD EPYC).", "r²SCAN+rVV10 single point of a molecule in our DFT code, with a search for lower electronic states (5 atoms): 18 s on 8 vCPUs (AMD EPYC).", "r²SCAN+rVV10 search for saddles and their ends in our DFT code, with the learned potential PET-MAD choosing the steps (273 atoms): 4,008 s on 16 vCPUs (Intel Xeon).", "rev-vdW-DF2 single point of a molecule in our DFT code, with a search for lower electronic states (5 atoms): 12 s on 8 vCPUs (AMD EPYC).", "RPBE single point of a molecule in our DFT code, with a search for lower electronic states (5 atoms): 7 s on 8 vCPUs (AMD EPYC).", "HSE06-D3(BJ) single point of a molecule in our DFT code, with a search for lower electronic states (5 atoms): 16 s on 8 vCPUs (AMD EPYC).", "rev-vdW-DF2 single point in our DFT code, with a search for lower electronic states (268 atoms): 304 s on 32 vCPUs (AMD EPYC).", "RPBE single point in our DFT code, with a search for lower electronic states (268 atoms): 730 s on 16 vCPUs (AMD EPYC).", "HSE06-D3(BJ) single point in our DFT code, with a search for lower electronic states (268 atoms): 69 s on one H200.", "rev-vdW-DF2 single points on 3 structures in our DFT code, with a search for lower electronic states (273 atoms): 1,305 s on 32 vCPUs (AMD EPYC 9755).", "RPBE single points on 3 structures in our DFT code, with a search for lower electronic states (273 atoms): 3,182 s on 16 vCPUs (Intel Xeon).", "HSE06-D3(BJ) single points on 3 structures in our DFT code, with a search for lower electronic states (273 atoms): 225 s on one H100.", "r²SCAN+rVV10 force constants by finite differences in our DFT code, 4 runs (268 to 273 atoms): 1,873 to 6,017 s each on 16 vCPUs (AMD EPYC, Intel Xeon).", "r²SCAN+rVV10 force constants by finite differences in our DFT code (5 atoms): 65 s on 8 vCPUs (AMD EPYC)."]}